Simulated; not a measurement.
{"film": "ZrAl3", "face": "D0₂₃-ZrAl₃(110)", "precursor": "Zr(CH3O)(MeCp)2(CH3)", "co_reactants": ["AlCl3", "H2"], "abbreviations": {"MeCpH": "1-methylcyclopentadiene, C6H8", "MeCp": "methylcyclopentadienyl, C6H7"}, "about": "A calculated cycle of thermal atomic layer deposition (ALD), in growth on one face of the film itself, so it says nothing of nucleation on another material. Its values are calculated, and use a measurement only where they say so. The precursor and the process may never have been tried, and volatility wasn't calculated. * marks an adsorbed species, (g) a gas and (s) a solid. Formulas show which atoms are joined, and no multiple bonds.", "caveat": "In rev-vdW-DF2's tests of this slab with Cl, CO and an adatom, a finer k-mesh than the energies' moved an energy of adsorption by up to 0.03 eV (1.9%), a wider cell (where the site was the same) by 0.01 eV (0.7%), and more held layers by 0.05 eV (3.6%), where the percentages are of those energies' mean size. The film is taken to be this form of the crystal, though it may grow in another, or be amorphous.", "series": ["Thermal ALD on D0₂₃-ZrAl₃(110) with AlCl3 and then H2, in which the metal's precursor changes", "Thermal ALD on D0₂₃-ZrAl₃(110) from Zr(CH3O)(MeCp)2(CH3), in which the co-reactant changes", "Thermal ALD from Zr(CH3O)(MeCp)2(CH3) and AlCl3 and then H2, in which the film or its face changes"], "conditions": "Zr(CH3O)(MeCp)2(CH3) at 10 Pa for 2 s, then AlCl3 at 100 Pa for 10 s, then H2 at 100 Pa for 10 s, each followed by 5 s in vacuum. Single AlCl3 units are in equilibrium with larger molecules, which are taken to land as such units with no barrier.", "method": {"slab": "The slab was cut from the crystal at rev-vdW-DF2's lattice (a = 4.007, c = 17.296 Å), and is 8.6 Å thick, with its lowest 57% of atoms held and Al outermost. In rev-vdW-DF2 it had the lowest surface energy of 26 endings of 5 low-index faces that aren't polar, each in its smallest cell, at chemical potentials midway between those of the film's equilibria with its two neighbouring solids.", "dft": "Plane-wave PAW DFT in our DFT code. Each adsorbed fragment and each step was calculated alone on a slab about 11 to 14 Å wide. Learned potentials proposed poses and paths, and rev-vdW-DF2 gave the structures and the adsorbates' harmonic vibrations. r²SCAN+rVV10, optB88-vdW and RPBE are single points on those. optB88-vdW is close kin to rev-vdW-DF2, so their agreement shows little. RPBE has no dispersion, and can leave a molecule unbound on those structures, which acts as a false barrier to its landing, so its kinetics means little for bulky precursors.", "network": "The steps were listed by rule: the loss of each ligand, the scissions of small fragments, chosen transfers of H and of ligands, and the ways to volatile products. A step outside that list may be faster. A metal complex or silane that any of our cycles doses is taken only in the pose in which it lands, even where a step makes it on the face. Some have a form that is lower by 0.2 to about 2 eV, so such a step can be far too slow. A larger ligand breaks down only by the one or two routes that a rough search with the learned potential PET-MAD found easiest, and takes H in one order. That choice matters: for one Ru precursor, adding other cycles' carbon fragments cut the growth 7 to 600 times, and the precursor's own deposition thousands of times. The co-reactant by itself runs on all this cycle's steps, which depend on the precursor's ligands, so its own deposit, and whether growth counts as self-limited, can differ greatly between cycles on one face.", "rates": "Harmonic transition-state theory, on the adsorbates' own modes less a saddle's lowest, with those under 50 cm⁻¹ raised to that, and ideal gases with their full entropy. There's no tunnelling, and equivalent paths count once. Diffusion and a molecule's landing in its adsorbed state are assumed to have no barrier. An atom joins or leaves a solid, with no barrier, as a bare adatom. On a flat face a lone one usually lies well above the solid, so the last ligand may leave more easily at a real step or island. A metal atom can also do so with one of the face's O, as at a kink, and in a further run with one halogen. Either can give etching, which may or may not be real. Where DFT's layers of a compound film's own elements, or of Al or Zn, gather into islands, atoms also pass straight between those and the solids, which can speed etching as well as growth, though a step's values are a lone adatom's. Other atoms first have to leave theirs.", "simulation": "Our own mean-field rate equations, with 15 sites a nm² and nothing fitted to measurements, ran from the clean face for up to 100 cycles. Residues can go on building up for thousands, so even a growth that isn't marked as still changing may later fall, or stop. By-products never return, one with a metal, Si or B but no C or H leaves no faster than its vapour pressure in that functional allows (where it isn't also a reactant, and the calculated solids and 100 Pa of O2 can make it up; RPBE's is often many powers of ten above the others', and can give false etching), and the face keeps its structure. In a cycle, residues stay on top and block the face, and a solid that their chemical potentials favour is only noted. The precursor was also run by itself, on the steps that all its cycles on this face share, and once more with its metal's carbides, nitrides, oxides and phosphides free to grow and one atomic layer of the film within reach. Any carbon of its own can also become graphite, with no barrier, in a third such run, and in no other. In those three its own O, and its N except on a nitride, are crowded as its other fragments are. No other solid has a surface of its own, so the model can miss the growth of an oxide that ends a real window. The cycles ended sooner only where they repeated exactly, or were very slow to integrate. Any others are marked as still changing if their deposit varied by over 5% plus 0.005 atoms a nm² in the last 30, unless they swing. A swing's mean can depend on the time steps. The metal and each calculated compound of the film's two elements can grow, with no barrier to nucleation or to mixing, though a bare metal atom reaches a compound only through its pure solid, and one atomic layer of the earlier film can react in each cycle, or in the whole of a reactant's run by itself. Many windows rest on that depth. Bare foreign adatoms that are under 1e-20 a site name no solid, unless the face also holds islands of them, or bare carbon chains.", "crowding": "A fragment's binding weakens as in DFT's layers of it, or of one with the same two or more atoms other than H, and steeply beyond the densest, which a small cell can make too sharp for a large ligand. Any other, and NH3, is raised by the layer's spreading pressure times its van der Waals footprint, and if it's volatile by at most its binding. Any attraction in DFT's layers is left out, unless single atoms gather into islands. A gas with a calculated vapour pressure counts as volatile above 1e-4 Pa, a sharp switch that can itself start or stop the growth. Only this cycle's own layers lend their curves, so another cycle on this face may crowd the same fragment differently. A molecule that may lie on top of the layer takes almost no room, so one that evaporates slowly can pile up past a layer. A metal complex's saddle is raised as its reactants are, and any other by the mean of its two sides. There are no hydrogen bonds between unlike species, so NH3 and H2O are hindered too much. In 5678 of our rev-vdW-DF2 calculations of a fragment or a saddle in a layer of another, made after this rule was chosen, the mean rise was 0.52 eV, and 0.80 eV by this rule, whose mean error was 0.50 eV (77% of the rises' mean size). 40% of those layers were of O, CO, Cl or F, and 75% on pure metals. A full layer can jam, since a step's products need their whole size in it, which can give a false lack of growth. Growth can be very sensitive to those sizes: making one residue 7% smaller cut one cycle's a hundredfold, and giving fragments that differ only in H their own sizes, in place of one, moved some onsets by over 200 K, in several functionals alike. The model also assumes that H crowds only H, that bare metal atoms crowd only each other, that a co-reactant's own O, N, halogen, Si, B, Al or Zn species crowd only each other (but for O beside a halide or oxide precursor), and that all the rest crowd each other. In DFT's layers those groups do crowd each other. The assumption stands in for a real layer's defects and for reactions on top of it, so the groups' amounts can add up to more than a real face holds. One further run has a single group. Where a layer was calculated in two cells, and its lone fragment binds more strongly in the wider one than in the narrower, that gain is left out, as is any smaller repulsion."}, "checks_against_measurements": ["This model missed our pass mark against published processes (70% of each outcome right, and temperatures within 50 K, better than guessing their median and 75% in order). So did an earlier version, whose cases guided its changes. It ran at its own doses, on flat faces, and is fitted to no case, but wasn't built blind to any. Growth counted, self-limited or not, at any temperature that the paper tried, unless one foreign solid stayed favoured. The figures are rev-vdW-DF2's. Its new cases are too few for a pass. Of 6 processes that grew the metal, it grew it in 3, but all of those are just old cases with one more dose. In 6 that grew an oxide or a nitride, it grew no metal, but nothing else either. For 7 precursors, its temperatures of decomposition were a mean 219 K from the published ones (42% of the absolute temperature; +162 K with its sign), or 120 K (23%; +40 K) if their carbon can become graphite, against 85 K for guessing their median. Many of the published ones are only upper bounds, and one is disputed. On the old cases, which are no test of the changes, it grew the metal in 19 of the 24 that did (RPBE in 4, and rev-vdW-DF2 in 2 if every adsorbate crowds every other), and wrongly in 3 of the 11 that didn't. It was off by 78 K (16%; +58 K) in 18 lowest reported temperatures of growth, against 47 K for guessing, and by 267 K (50%; +255 K) in 8 of decomposition, or 126 K (24%; +37 K) with graphite, against 86 K. Temperatures outside 50 to 650 °C count as those ends, and without graphite 9 of the 15 precursors didn't decompose below 650 °C. Most of the processes that grew the metal burn the ligands of Ru, Rh or Ir, and none confirms the model's growth from a chloride, or of a silicide or an aluminide.", "The model also missed our pass mark on published processes for Co, Cu, Ni, Pt, W and four nitrides, with no silicide or aluminide among them. They were listed beforehand, but the model was then changed after runs on closely related cycles, and a few weren't calculated. In rev-vdW-DF2 it grew the metal in 13 of 15 that did (7 if every adsorbate crowds every other, and 4 in RPBE), though two of those were only a Cu precursor's own decomposition. The count stayed at 13 until more of nitrogen's steps were added, which made it 14, but that came after these results had been seen, so the gain is no test. It grew the metal in just 2 of 12 more that had been set aside as poorer tests. It grew a conducting nitride in 2 of 10 that did, and only from 450 °C. Of 28 that gave an oxide, another nitride or nothing, it wrongly grew the conductor in 11 (4 with that crowding), and nothing in 14. With O₂ or O₃ as the only co-reactant, all 12 processes of Co, Cu, Ni and W really gave oxides, but it gave the metal in 7. It was off by a mean 122 K (23% of the absolute temperature; +89 K with its sign) in 11 lowest reported temperatures of growth, most of all on the nitrides, against 79 K for guessing their median. In 11 temperatures of decomposition, many only bounds and none on Cu or Ni, it was off by 264 K (51%; +264 K), or 135 K (26%; +84 K) with graphite, against 66 K. Those figures count as 650 °C the 2 that didn't grow below that, and the 7 that didn't decompose (1 with graphite).", "Against the tabulated enthalpies of 26 whole reactions of 12 precursors (halides, carbonyls and RuO₄), for each molecule of precursor, the mean absolute error was 1.57 eV (47% of the mean size) in rev-vdW-DF2, 1.59 (47%) in r²SCAN+rVV10, 1.94 (57%) in optB88-vdW and 1.76 (52%) in RPBE. Every one was too far uphill in every method, so the methods' spread doesn't show this error. VASP repeated three of them in all but RPBE, and was a further 0.05 to 0.36 eV uphill (2% to 13% of the error). In rev-vdW-DF2, 93 differences between them of over 0.3 eV (5.1 on average) were 15% off, and 95% had the right sign. So rev-vdW-DF2 missed our pass mark (0.5 eV and 15%). For 3 that burn two precursors' ligands, the mean absolute error was 5.53 eV (8.9% of the mean size) in rev-vdW-DF2, 4.46 (7.1%) in r²SCAN+rVV10, 5.67 (9.1%) in optB88-vdW and 4.88 (7.8%) in RPBE. So rev-vdW-DF2 missed our pass mark (the same).", "Against 15 barriers of small molecules on Ru, Rh, Ir and NiAl, derived from measurements (three are those of functionals that match molecular beams, one of them RPBE), the mean absolute error was 0.41 eV (46% of the mean size) in rev-vdW-DF2, 0.50 (55%) in r²SCAN+rVV10, 0.35 (39%) in optB88-vdW and 0.16 (18%) in RPBE. On average rev-vdW-DF2 put the 7 from the gas 0.56 eV (77%) too low, the 5 splittings on the surface 0.29 eV (31%) too low and the 3 recombinations 0.28 eV (22%) too high. In rev-vdW-DF2, 29 differences between them of over 0.2 eV (0.87 on average) were 58% off, and 86% had the right sign. So rev-vdW-DF2 missed our pass mark (0.2 eV and 25%, with differences under 50% off and 85% right in sign). RPBE met it. Trends between faces are barely tested. No measured case had a halogen, a precursor or a large ligand, or was on Mo or a silicide.", "Against 9 binding energies of H, O and small molecules on Ru, Rh and Ir, derived from measurements, the mean absolute error was 0.33 eV (29% of the mean size) in rev-vdW-DF2, 0.49 (43%) in r²SCAN+rVV10, 0.33 (29%) in optB88-vdW and 0.29 (25%) in RPBE. In rev-vdW-DF2, all of them were too strong. RPBE's error is mostly that of NH₃ and two alkanes, which it binds too weakly or not at all. In rev-vdW-DF2, 7 differences between them of over 0.2 eV (0.61 on average) were 25% off, and 100% had the right sign. So rev-vdW-DF2 missed our pass mark (0.2 eV and 25%, with differences under 50% off and 85% right in sign). Trends between faces are barely tested. No measured case had a halogen, a precursor or a large ligand, or was on Mo or a compound."], "this_network": {"fragments": 106, "steps": {"with a saddle": 158, "with no saddle on their lowest proposed path": 4, "with an estimated top": 4, "dropped, since a fragment of theirs falls apart by itself": 2}, "layers": 16}, "how_steps_are_given": "Each functional's list is the reaction energy and the barrier (electronic, in eV), and log10 of the rate constant per second at 200, 300 and 400 °C. All are for the bare face, and count from reactants that lie apart, so crowding changes them. A rate is the constant times each reactant's coverage, and a landing's is for one site at its dose's pressure. The bonds and the prefactor are rev-vdW-DF2's, and the prefactor goes with the electronic barrier at 300 °C. The lists of fastest steps rank only scissions, chosen transfers and desorption, and not additions or most other reverse steps, which may be faster.", "cycle": {"simulation": "rev-vdW-DF2's at 400 °C", "outcome": "etching, with solid C favoured; a dose converts or removes nearly all of the main solid within reach, so the amounts may depend on that assumed depth", "route": "A closed route for one unit of film, which doesn't run at any useful rate. It's pieced together from the commonest steps in any of that simulation's cycles, with a preference for taking up a co-reactant and for ordinary by-products.", "net": {"reaction": "Zr(CH3O)(MeCp)2(CH3)(g) + 2 [AlCl3]2(g) + 5/2 H2(g) → ZrAl3(s) + Al(CH3)Cl2(g) + 2 cyclo[C(CH2)CHCHCHCH](g) + CO(g) + 10 HCl(g)", "electronic energy, and free energy at 200, 300 and 400 °C with each gas at 1 bar, in eV": {"rev-vdW-DF2": [18.27, 11.54, 10.3, 9.07], "r²SCAN+rVV10": [19.73, 13.01, 11.77, 10.53], "optB88-vdW": [19.21, 12.49, 11.25, 10.01], "RPBE": [16.08, 9.36, 8.12, 6.88]}, "agreement": "The functionals agree on the sign at 300 °C, where they differ by up to 3.65 eV, or 35% of its mean size."}, "doses": [{"dose": "Zr(CH3O)(MeCp)2(CH3)", "sum": "5/2 ZrAl3(s) + Zr(CH3O)(MeCp)2(CH3)(g) + 2 Cl* → 1/2 Zr2Al3(s) + 5/2 ZrAl2(s) + Al(CH3)Cl2(g) + 2 cyclo[C(CH2)CHCHCHCH](g) + 5/2 H2(g) + 1/2 C2* + O*", "steps": [{"step": "Zr(CH3O)(MeCp)2(CH3)(g) → Zr(CH3O)(MeCp)2(CH3)*", "rev-vdW-DF2": [-1.31, 0.0, 3.7, 3.6, 3.6], "r²SCAN+rVV10": [-1.42, 0.0, 3.7, 3.6, 3.6], "optB88-vdW": [-1.47, 0.0, 3.7, 3.6, 3.6], "RPBE": [0.22, 0.22, -6.5, -5.9, -5.4]}, {"step": "Zr(CH3O)(MeCp)2(CH3)* → Zr(CH3O)(MeCp)2* + CH3*", "rev-vdW-DF2": [-0.73, 0.44, 8.7, 9.4, 10.0], "r²SCAN+rVV10": [-0.66, 0.48, 8.2, 9.0, 9.6], "optB88-vdW": [-0.71, 0.47, 8.3, 9.2, 9.8], "RPBE": [-0.73, 0.58, 7.1, 8.2, 8.9], "bonds_at_the_saddle": "Zr–C 3.28 Å", "log10_prefactor": 13.3}, {"step": "Zr(CH3O)(MeCp)2* → Zr(CH3O)(MeCp)* + (MeCp)*", "note": "Its lowest proposed path had no saddle. Any further barrier is the height of a pose on that path over the lowest one.", "rev-vdW-DF2": [-0.26, 0.59, 8.0, 9.1, 9.9], "r²SCAN+rVV10": [-0.3, 0.57, 8.2, 9.3, 10.1], "optB88-vdW": [-0.16, 0.71, 6.7, 8.1, 9.0], "RPBE": [-0.29, 0.88, 4.9, 6.5, 7.7], "log10_prefactor": 14.3}, {"step": "Zr(CH3O)(MeCp)* → Zr(MeCp)* + CH3O*", "rev-vdW-DF2": [-0.09, 0.82, 4.3, 5.8, 6.9], "r²SCAN+rVV10": [-0.08, 0.93, 3.1, 4.8, 6.0], "optB88-vdW": [-0.08, 0.83, 4.2, 5.7, 6.8], "RPBE": [-0.27, 0.74, 5.1, 6.5, 7.5], "bonds_at_the_saddle": "Zr–O 3.01 Å", "log10_prefactor": 13.0}, {"step": "Zr(MeCp)* → Zr(cyclo[C(CH2)CHCHCHCH])* + H*", "rev-vdW-DF2": [0.27, 0.93, 3.8, 5.2, 6.3], "r²SCAN+rVV10": [0.26, 1.0, 3.0, 4.6, 5.7], "optB88-vdW": [0.31, 1.0, 3.0, 4.6, 5.8], "RPBE": [0.44, 1.11, 1.8, 3.7, 4.9], "bonds_at_the_saddle": "C–H 1.66 Å", "log10_prefactor": 13.4}, {"step": "Zr(cyclo[C(CH2)CHCHCHCH])* → Zr* + cyclo[C(CH2)CHCHCHCH]*", "rev-vdW-DF2": [1.98, 2.56, -13.9, -9.3, -6.0], "r²SCAN+rVV10": [2.1, 2.77, -16.2, -11.2, -7.6], "optB88-vdW": [1.94, 2.48, -13.1, -8.6, -5.4], "RPBE": [2.01, 2.68, -15.2, -10.3, -6.9], "bonds_at_the_saddle": "Zr–C 3.39 Å", "log10_prefactor": 13.2}, {"step": "(MeCp)* → cyclo[C(CH2)CHCHCHCH]* + H*", "rev-vdW-DF2": [0.3, 1.28, 0.4, 2.4, 3.9], "r²SCAN+rVV10": [0.33, 1.39, -0.8, 1.5, 3.1], "optB88-vdW": [0.32, 1.3, 0.2, 2.3, 3.7], "RPBE": [0.45, 1.47, -1.6, 0.8, 2.5], "bonds_at_the_saddle": "C–H 1.76 Å", "log10_prefactor": 13.7}, {"step": "cyclo[C(CH2)CHCHCHCH]* → cyclo[C(CH2)CHCHCHCH](g)", "times": "2", "rev-vdW-DF2": [1.98, 1.98, -3.5, 0.1, 2.5], "r²SCAN+rVV10": [2.1, 2.1, -4.8, -1.0, 1.6], "optB88-vdW": [1.96, 1.96, -3.3, 0.2, 2.7], "RPBE": [0.99, 0.99, 7.0, 8.7, 9.9], "log10_prefactor": 17.4}, {"step": "CH3O* → CH3* + O*", "rev-vdW-DF2": [-0.94, 1.37, 0.2, 2.6, 4.4], "r²SCAN+rVV10": [-0.96, 1.4, 0.0, 2.4, 4.2], "optB88-vdW": [-1.06, 1.27, 1.3, 3.5, 5.1], "RPBE": [-0.88, 1.46, -0.7, 1.9, 3.7], "bonds_at_the_saddle": "C–O 2.11 Å", "log10_prefactor": 14.7}, {"step": "CH3* → CH2* + H*", "rev-vdW-DF2": [-0.19, 1.27, -0.1, 2.0, 3.5], "r²SCAN+rVV10": [-0.21, 1.28, -0.2, 1.9, 3.4], "optB88-vdW": [-0.19, 1.35, -0.9, 1.3, 2.9], "RPBE": [-0.04, 1.44, -1.8, 0.6, 2.3], "bonds_at_the_saddle": "C–H 1.62 Å", "log10_prefactor": 13.2}, {"step": "CH2* → CH* + H*", "rev-vdW-DF2": [0.4, 1.18, 2.0, 3.9, 5.3], "r²SCAN+rVV10": [0.32, 1.28, 0.9, 3.1, 4.6], "optB88-vdW": [0.4, 1.22, 1.6, 3.6, 5.0], "RPBE": [0.58, 1.36, 0.1, 2.4, 4.0], "bonds_at_the_saddle": "C–H 1.75 Å", "log10_prefactor": 14.3}, {"step": "CH* → C* + H*", "rev-vdW-DF2": [0.66, 1.62, -3.1, -0.2, 1.7], "r²SCAN+rVV10": [0.78, 1.88, -5.8, -2.5, -0.2], "optB88-vdW": [0.62, 1.62, -3.0, -0.2, 1.8], "RPBE": [0.76, 1.75, -4.4, -1.4, 0.8], "bonds_at_the_saddle": "C–H 1.59 Å", "log10_prefactor": 14.0}, {"step": "2 C* → C2*", "times": "1/2", "rev-vdW-DF2": [-0.29, 1.29, -0.5, 1.9, 3.5], "r²SCAN+rVV10": [-0.22, 1.49, -2.6, 0.1, 2.0], "optB88-vdW": [-0.17, 1.37, -1.3, 1.2, 2.9], "RPBE": [-0.49, 1.21, 0.4, 2.6, 4.1], "bonds_at_the_saddle": "C–C 2.37 Å", "log10_prefactor": 13.2}, {"step": "2 H* → H2*", "times": "5/2", "note": "Its top is the highest of several saddles.", "rev-vdW-DF2": [0.5, 1.0, 2.9, 4.7, 6.0], "r²SCAN+rVV10": [0.6, 1.1, 1.8, 3.8, 5.2], "optB88-vdW": [0.48, 1.07, 2.1, 4.1, 5.5], "RPBE": [0.38, 1.03, 2.6, 4.5, 5.8], "bonds_at_the_saddle": "H–H 1.08 Å", "log10_prefactor": 13.5}, {"step": "H2* → H2(g)", "times": "5/2", "rev-vdW-DF2": [0.06, 0.06, 11.4, 11.4, 11.3], "r²SCAN+rVV10": [0.05, 0.05, 11.5, 11.4, 11.4], "optB88-vdW": [0.07, 0.07, 11.3, 11.3, 11.2], "RPBE": [-0.01, 0.0, 12.1, 11.9, 11.8], "log10_prefactor": 11.9}, {"step": "Zr* → Zr(s)", "reaction_energy_eV": {"rev-vdW-DF2": -0.55, "r²SCAN+rVV10": -0.43, "optB88-vdW": -0.56, "RPBE": -0.34}}, {"step": "ZrAl3(s) → ZrAl2(s) + Al*", "times": "5/2", "reaction_energy_eV": {"rev-vdW-DF2": 0.38, "r²SCAN+rVV10": 0.33, "optB88-vdW": 0.37, "RPBE": 0.32}}, {"step": "2/3 Zr(s) + Al* → 1/3 Zr2Al3(s)", "times": "3/2", "reaction_energy_eV": {"rev-vdW-DF2": -0.89, "r²SCAN+rVV10": -1.02, "optB88-vdW": -0.87, "RPBE": -0.86}}, {"step": "Al* + Cl* → AlCl*", "rev-vdW-DF2": [0.34, 0.62, 6.2, 7.3, 8.1], "r²SCAN+rVV10": [0.29, 0.7, 5.2, 6.5, 7.5], "optB88-vdW": [0.33, 0.59, 6.4, 7.5, 8.3], "RPBE": [0.24, 0.61, 6.2, 7.4, 8.2], "bonds_at_the_saddle": "Al–Cl 2.81 Å", "log10_prefactor": 12.7}, {"step": "AlCl* + CH3* → Al(CH3)Cl*", "rev-vdW-DF2": [-0.43, 0.0, 12.0, 12.0, 11.9], "r²SCAN+rVV10": [-0.41, 0.0, 11.9, 11.9, 11.9], "optB88-vdW": [-0.43, 0.0, 11.9, 11.9, 11.8], "RPBE": [-0.32, 0.09, 10.8, 11.0, 11.1], "bonds_at_the_saddle": "Al–C 2.50 Å", "log10_prefactor": 12.0}, {"step": "Al(CH3)Cl* + Cl* → Al(CH3)Cl2*", "rev-vdW-DF2": [0.0, 0.13, 11.2, 11.4, 11.6], "r²SCAN+rVV10": [-0.01, 0.15, 10.9, 11.2, 11.4], "optB88-vdW": [-0.04, 0.1, 11.5, 11.7, 11.8], "RPBE": [0.07, 0.18, 10.6, 10.9, 11.2], "bonds_at_the_saddle": "Al–Cl 3.16 Å", "log10_prefactor": 12.5}, {"step": "Al(CH3)Cl2* → Al(CH3)Cl2(g)", "rev-vdW-DF2": [1.93, 1.93, -2.8, 0.6, 3.0], "r²SCAN+rVV10": [2.04, 2.04, -4.0, -0.3, 2.2], "optB88-vdW": [1.92, 1.92, -2.6, 0.7, 3.1], "RPBE": [1.11, 1.11, 6.0, 7.8, 9.1], "log10_prefactor": 17.6}]}, {"dose": "AlCl3", "sum": "1/2 Zr2Al3(s) + 5/2 ZrAl2(s) + 2 [AlCl3]2(g) + 1/2 C2* + O* → 7/2 ZrAl3(s) + CO(g) + 12 Cl*", "steps": [{"step": "[AlCl3]2(g) → 2 AlCl3*", "times": "2", "rev-vdW-DF2": [-3.17, 0.0, 4.6, 3.9, 2.5], "r²SCAN+rVV10": [-3.18, 0.0, 4.7, 4.5, 3.7], "optB88-vdW": [-3.1, 0.0, 4.7, 4.1, 2.8], "RPBE": [-1.85, 0.0, 2.6, 1.1, 0.0]}, {"step": "AlCl3* → AlCl2* + Cl*", "times": "4", "rev-vdW-DF2": [-0.02, 0.14, 11.3, 11.6, 11.8], "r²SCAN+rVV10": [0.03, 0.19, 10.8, 11.2, 11.4], "optB88-vdW": [0.02, 0.16, 11.1, 11.4, 11.6], "RPBE": [-0.08, 0.15, 11.2, 11.5, 11.7], "bonds_at_the_saddle": "Al–Cl 2.97 Å", "log10_prefactor": 12.8}, {"step": "AlCl2* → AlCl* + Cl*", "times": "4", "rev-vdW-DF2": [0.1, 0.26, 9.9, 10.4, 10.7], "r²SCAN+rVV10": [0.02, 0.29, 9.6, 10.2, 10.6], "optB88-vdW": [0.12, 0.26, 9.9, 10.4, 10.7], "RPBE": [0.02, 0.23, 10.2, 10.7, 11.0], "bonds_at_the_saddle": "Al–Cl 3.08 Å", "log10_prefactor": 12.7}, {"step": "AlCl* → Al* + Cl*", "times": "4", "rev-vdW-DF2": [-0.34, 0.27, 9.5, 10.0, 10.3], "r²SCAN+rVV10": [-0.29, 0.42, 7.9, 8.7, 9.2], "optB88-vdW": [-0.33, 0.27, 9.5, 10.0, 10.3], "RPBE": [-0.24, 0.37, 8.5, 9.1, 9.6], "bonds_at_the_saddle": "Al–Cl 2.81 Å", "log10_prefactor": 12.4}, {"step": "Zr2Al3(s) + Al* → 2 ZrAl2(s)", "times": "1/2", "reaction_energy_eV": {"rev-vdW-DF2": -0.63, "r²SCAN+rVV10": -0.85, "optB88-vdW": -0.58, "RPBE": -0.62}}, {"step": "ZrAl2(s) + Al* → ZrAl3(s)", "times": "7/2", "reaction_energy_eV": {"rev-vdW-DF2": -0.38, "r²SCAN+rVV10": -0.33, "optB88-vdW": -0.37, "RPBE": -0.32}}, {"step": "C2* → 2 C*", "times": "1/2", "rev-vdW-DF2": [0.29, 1.58, -3.4, -0.6, 1.4], "r²SCAN+rVV10": [0.22, 1.71, -4.9, -1.8, 0.4], "optB88-vdW": [0.17, 1.54, -3.0, -0.2, 1.7], "RPBE": [0.49, 1.7, -4.8, -1.7, 0.5], "bonds_at_the_saddle": "C–C 2.37 Å", "log10_prefactor": 13.3}, {"step": "C* + O* → CO*", "note": "Its lowest proposed path had no saddle. Any further barrier is the height of a pose on that path over the lowest one.", "rev-vdW-DF2": [1.55, 1.91, -7.2, -3.6, -1.0], "r²SCAN+rVV10": [1.75, 2.09, -9.1, -5.2, -2.4], "optB88-vdW": [1.76, 2.06, -8.8, -4.9, -2.1], "RPBE": [1.1, 1.78, -5.8, -2.4, 0.0], "log10_prefactor": 13.2}, {"step": "CO* → CO(g)", "rev-vdW-DF2": [1.08, 1.08, 4.8, 6.6, 7.9], "r²SCAN+rVV10": [1.06, 1.06, 5.0, 6.8, 8.1], "optB88-vdW": [1.03, 1.03, 5.3, 7.0, 8.3], "RPBE": [0.66, 0.66, 9.3, 10.3, 11.1], "log10_prefactor": 16.1}]}, {"dose": "H2", "sum": "5 H2(g) + 10 Cl* → 10 HCl(g)", "steps": [{"step": "H2(g) → H2*", "times": "5", "rev-vdW-DF2": [-0.06, 0.0, 5.8, 5.7, 5.7], "r²SCAN+rVV10": [-0.05, 0.0, 5.8, 5.7, 5.7], "optB88-vdW": [-0.07, 0.0, 5.8, 5.7, 5.7], "RPBE": [0.01, 0.01, 5.8, 5.7, 5.7]}, {"step": "H2* → 2 H*", "times": "5", "note": "Its top is the highest of several saddles.", "rev-vdW-DF2": [-0.5, 0.49, 5.4, 6.1, 6.6], "r²SCAN+rVV10": [-0.6, 0.51, 5.2, 6.0, 6.5], "optB88-vdW": [-0.48, 0.59, 4.4, 5.3, 5.9], "RPBE": [-0.38, 0.65, 3.7, 4.7, 5.4], "bonds_at_the_saddle": "H–H 1.08 Å", "log10_prefactor": 10.4}, {"step": "Cl* + H* → HCl*", "times": "10", "rev-vdW-DF2": [1.85, 1.92, -6.4, -2.9, -0.5], "r²SCAN+rVV10": [1.98, 2.08, -8.1, -4.3, -1.7], "optB88-vdW": [1.88, 1.98, -7.1, -3.5, -0.9], "RPBE": [1.66, 1.87, -6.0, -2.6, -0.2], "bonds_at_the_saddle": "Cl–H 1.48 Å", "log10_prefactor": 13.9}, {"step": "HCl* → HCl(g)", "times": "10", "rev-vdW-DF2": [0.26, 0.26, 11.2, 11.6, 11.8], "r²SCAN+rVV10": [0.25, 0.25, 11.3, 11.7, 11.9], "optB88-vdW": [0.29, 0.29, 11.0, 11.4, 11.6], "RPBE": [0.04, 0.04, 13.0, 13.1, 13.1], "log10_prefactor": 13.9}]}]}, "competing_reactions": {"fastest_steps_of_each_reactant_and_ligand": {"Zr(CH3O)(MeCp)2(CH3)*": [{"step": "Zr(CH3O)(MeCp)2(CH3)* → Zr(CH3O)(MeCp)2* + CH3*", "values": "as above"}, {"step": "Zr(CH3O)(MeCp)2(CH3)* → Zr(CH3O)(MeCp)2(CH3)(g)", "rev-vdW-DF2": [1.31, 1.31, 7.0, 9.2, 10.7], "r²SCAN+rVV10": [1.42, 1.42, 5.7, 8.2, 9.9], "optB88-vdW": [1.47, 1.47, 5.2, 7.8, 9.5], "RPBE": [-0.22, 0.0, 13.0, 13.1, 13.1], "log10_prefactor": 20.7}, {"step": "Zr(CH3O)(MeCp)2(CH3)* → Zr(CH3O)(MeCp)2(CH2)* + H*", "rev-vdW-DF2": [-0.68, 0.66, 7.1, 8.0, 8.7], "r²SCAN+rVV10": [-0.76, 0.71, 6.5, 7.6, 8.3], "optB88-vdW": [-0.64, 0.72, 6.3, 7.4, 8.2], "RPBE": [-0.36, 0.89, 4.6, 6.0, 7.0], "bonds_at_the_saddle": "C–H 1.53 Å", "log10_prefactor": 13.8}], "AlCl3*": [{"step": "AlCl3* → AlCl2* + Cl*", "values": "as above"}, {"step": "AlCl3* → AlCl3(g)", "rev-vdW-DF2": [2.21, 2.21, -6.4, -2.5, 0.3], "r²SCAN+rVV10": [2.31, 2.31, -7.4, -3.3, -0.4], "optB88-vdW": [2.2, 2.2, -6.2, -2.3, 0.4], "RPBE": [1.38, 1.38, 2.5, 4.9, 6.5], "log10_prefactor": 17.0}], "H2*": [{"step": "H2* → H2(g)", "values": "as above"}, {"step": "H2* → 2 H*", "values": "as above"}], "CH3*": [{"step": "CH3* → CH2* + H*", "values": "as above"}, {"step": "CH3* → CH3(g)", "rev-vdW-DF2": [2.19, 2.19, -6.6, -2.8, -0.2], "r²SCAN+rVV10": [2.03, 2.03, -5.0, -1.5, 1.0], "optB88-vdW": [2.19, 2.19, -6.7, -2.8, -0.2], "RPBE": [1.84, 1.84, -3.0, 0.2, 2.4], "log10_prefactor": 16.4}], "(MeCp)*": [{"step": "(MeCp)* → cyclo[C(CH3)CHCCHCH]* + H*", "rev-vdW-DF2": [0.31, 1.25, 1.3, 3.3, 4.7], "r²SCAN+rVV10": [0.33, 1.31, 0.6, 2.7, 4.2], "optB88-vdW": [0.29, 1.35, 0.2, 2.4, 4.0], "RPBE": [0.29, 1.37, 0.0, 2.2, 3.8], "bonds_at_the_saddle": "C–H 1.68 Å", "log10_prefactor": 14.3}, {"step": "(MeCp)* → cyclo[C(CH2)CHCHCHCH]* + H*", "values": "as above"}], "CH3O*": [{"step": "CH3O* → CH3* + O*", "values": "as above"}, {"step": "CH3O* → HCHO* + H*", "rev-vdW-DF2": [0.87, 1.99, -6.6, -3.3, -0.9], "r²SCAN+rVV10": [0.98, 2.09, -7.7, -4.2, -1.7], "optB88-vdW": [0.82, 2.03, -7.1, -3.7, -1.2], "RPBE": [0.85, 2.1, -7.8, -4.3, -1.8], "bonds_at_the_saddle": "C–H 1.74 Å", "log10_prefactor": 14.2}]}, "the_precursor_alone": {"about": "One dose and purge of the precursor on the clean face at 400 °C, in rev-vdW-DF2's simulation.", "gases_given_off_less_taken_up_per_nm2": {"H2(g)": 5.3, "Zr(CH3O)(MeCp)2(CH3)(g)": -1.0, "cyclo[C(CH2)CHCHCHCH](g)": 0.027, "CH4(g)": 0.018, "Al(MeCp)(g)": 0.0056}, "left_on_each_nm2": {"O*": 1.0, "Zr(cyclo[C(CH2)CHCHCHCH])*": 1.0, "cyclo[C(CH)CCCHCH]*": 0.92, "C*": 0.45, "cyclo[CCCCHCH]*": 0.33, "Al*": 0.2}, "one_of_its_routes": "Zr(CH3O)(MeCp)2(CH3)(g) → Zr(cyclo[C(CH2)CHCHCHCH])* + cyclo[C(CH)CCCHCH]* + 2/5 cyclo[CCCCHCH]* + 51/10 H2(g) + O*", "steps": [{"step": "Zr(CH3O)(MeCp)2(CH3)(g) → Zr(CH3O)(MeCp)2(CH3)*", "values": "as above"}, {"step": "Zr(CH3O)(MeCp)2(CH3)* → Zr(CH3O)(MeCp)2* + CH3*", "values": "as above"}, {"step": "Zr(CH3O)(MeCp)2* → Zr(CH3O)(MeCp)* + (MeCp)*", "values": "as above"}, {"step": "Zr(CH3O)(MeCp)* → Zr(MeCp)* + CH3O*", "values": "as above"}, {"step": "Zr(MeCp)* → Zr(cyclo[C(CH2)CHCHCHCH])* + H*", "values": "as above"}, {"step": "(MeCp)* → cyclo[C(CH3)CHCCHCH]* + H*", "values": "as above"}, {"step": "cyclo[C(CH3)CHCCHCH]* → cyclo[C(CH2)CHCCHCH]* + H*", "rev-vdW-DF2": [0.25, 1.15, 1.3, 3.1, 4.5], "r²SCAN+rVV10": [0.27, 1.26, 0.1, 2.2, 3.7], "optB88-vdW": [0.3, 1.11, 1.7, 3.5, 4.8], "RPBE": [0.7, 1.28, -0.1, 2.0, 3.5], "bonds_at_the_saddle": "C–H 2.04 Å", "log10_prefactor": 13.3}, {"step": "cyclo[C(CH2)CHCCHCH]* → cyclo[C(CH2)CCCHCH]* + H*", "rev-vdW-DF2": [-0.14, 0.82, 5.6, 6.9, 7.8], "r²SCAN+rVV10": [-0.13, 0.88, 4.9, 6.3, 7.4], "optB88-vdW": [-0.17, 0.82, 5.5, 6.8, 7.8], "RPBE": [-0.08, 0.9, 4.7, 6.1, 7.2], "bonds_at_the_saddle": "C–H 1.73 Å", "log10_prefactor": 14.1}, {"step": "cyclo[C(CH2)CCCHCH]* → cyclo[C(CH)CCCHCH]* + H*", "rev-vdW-DF2": [0.18, 1.34, 0.5, 2.7, 4.3], "r²SCAN+rVV10": [0.19, 1.4, -0.1, 2.2, 3.9], "optB88-vdW": [0.21, 1.44, -0.5, 1.9, 3.6], "RPBE": [0.34, 1.58, -2.0, 0.7, 2.5], "bonds_at_the_saddle": "C–H 1.52 Å", "log10_prefactor": 14.5}, {"step": "CH3O* → CH3* + O*", "values": "as above"}, {"step": "CH3* → CH2* + H*", "times": "2", "values": "as above"}, {"step": "CH2* → CH* + H*", "times": "2", "values": "as above"}, {"step": "2 CH* → C2H2*", "times": "4/5", "rev-vdW-DF2": [-0.13, 0.97, 2.0, 3.8, 5.0], "r²SCAN+rVV10": [-0.02, 1.27, -1.2, 1.1, 2.8], "optB88-vdW": [-0.02, 1.03, 1.3, 3.3, 4.6], "RPBE": [-0.18, 0.96, 2.1, 3.9, 5.1], "bonds_at_the_saddle": "C–C 2.19 Å", "log10_prefactor": 12.3}, {"step": "C2H2* → CHC* + H*", "times": "4/5", "rev-vdW-DF2": [0.8, 1.63, -2.1, 0.7, 2.7], "r²SCAN+rVV10": [0.99, 1.89, -4.8, -1.6, 0.7], "optB88-vdW": [0.78, 1.61, -1.8, 0.9, 2.8], "RPBE": [0.84, 1.67, -2.4, 0.4, 2.4], "bonds_at_the_saddle": "C–H 1.92 Å", "log10_prefactor": 15.1}, {"step": "CHC* → C2* + H*", "times": "2/5", "rev-vdW-DF2": [0.36, 0.9, 5.0, 6.5, 7.5], "r²SCAN+rVV10": [0.37, 0.98, 4.1, 5.8, 6.9], "optB88-vdW": [0.32, 0.86, 5.4, 6.8, 7.8], "RPBE": [0.36, 0.92, 4.8, 6.3, 7.4], "bonds_at_the_saddle": "C–H 1.86 Å", "log10_prefactor": 14.4}, {"step": "CHC* + CH* → CHCHC*", "times": "2/5", "rev-vdW-DF2": [-0.54, 0.82, 3.9, 5.4, 6.5], "r²SCAN+rVV10": [-0.48, 0.86, 3.4, 5.1, 6.2], "optB88-vdW": [-0.48, 0.84, 3.6, 5.2, 6.3], "RPBE": [-0.64, 0.81, 3.9, 5.5, 6.5], "bonds_at_the_saddle": "C–C 2.09 Å", "log10_prefactor": 12.6}, {"step": "CHCHC* + C2* → CCHCHCC*", "times": "2/5", "rev-vdW-DF2": [-0.45, 1.0, 1.9, 3.8, 5.1], "r²SCAN+rVV10": [-0.57, 1.06, 1.3, 3.3, 4.7], "optB88-vdW": [-0.47, 1.03, 1.6, 3.5, 4.9], "RPBE": [-0.48, 1.1, 0.9, 2.9, 4.4], "bonds_at_the_saddle": "C–C 2.10 Å", "log10_prefactor": 12.6}, {"step": "CCHCHCC* → cyclo[CCCCHCH]*", "times": "2/5", "rev-vdW-DF2": [-0.28, 0.64, 5.7, 6.8, 7.6], "r²SCAN+rVV10": [-0.16, 0.81, 3.8, 5.3, 6.4], "optB88-vdW": [-0.21, 0.66, 5.5, 6.6, 7.5], "RPBE": [-0.3, 0.59, 6.1, 7.2, 8.0], "bonds_at_the_saddle": "C–C 2.38 Å", "log10_prefactor": 12.4}, {"step": "2 H* → H2*", "times": "51/10", "values": "as above"}, {"step": "H2* → H2(g)", "times": "51/10", "values": "as above"}]}, "by_thermodynamics": {"about": "Each reactant's most favourable overall reaction by itself or with the film, whatever its rate, among the calculated solids and this network's gases, by rev-vdW-DF2's free energy at 300 °C.", "Zr(CH3O)(MeCp)2(CH3)": {"reaction": "54/13 ZrAl3(s) + Zr(CH3O)(MeCp)2(CH3)(g) → 1/3 Al2O3(s) + 2.949 Al4C3(s) + 67/13 ZrC(s) + 10 H2(g)", "electronic energy, and free energy at 200, 300 and 400 °C with each gas at 1 bar, in eV": {"rev-vdW-DF2": [-5.54, -12.14, -13.01, -13.91], "r²SCAN+rVV10": [-6.08, -12.68, -13.55, -14.45], "optB88-vdW": [-7.47, -14.07, -14.94, -15.84], "RPBE": [-0.17, -6.77, -7.64, -8.54]}, "agreement": "The functionals agree on the sign at 300 °C, where they differ by up to 7.30 eV, or 59% of its mean size."}, "AlCl3": {"reaction": "AlCl3(g) → 1/2 [AlCl3]2(g)", "electronic energy, and free energy at 200, 300 and 400 °C with each gas at 1 bar, in eV": {"rev-vdW-DF2": [-0.63, -0.22, -0.14, -0.06], "r²SCAN+rVV10": [-0.72, -0.3, -0.23, -0.15], "optB88-vdW": [-0.65, -0.24, -0.16, -0.08], "RPBE": [-0.46, -0.05, 0.03, 0.11]}, "agreement": "The functionals disagree on the sign at 300 °C, where they differ by up to 0.26 eV, or 186% of its mean size."}, "H2": "none"}, "decomposition_in_the_gas": {"method": "Single points in Gaussian bases in our DFT code, on PBE0-D3(BJ) structures, for the single steps that a search with the learned potential OrbMol-v2 found likeliest. Saddles have transition-state theory's rates, and bonds that break without one a ceiling, from rejoining at every collision. The rates are for 10 Pa of the vapour in 100 Pa of N2, and are forward ones alone, so less is lost where the products rejoin. Surfaces, chains and routes of several steps aren't counted, and can be far faster. Against 5 measured rates of silanes' and aluminium alkyls' eliminations at high pressure, the rates were off by a mean factor of 18.1 in ωB97M-V, 19.8 in PBE0-D3(BJ) and 86.0 in r²SCAN-D4. As free-energy barriers, in ωB97M-V, 8 differences between them of over 0.2 eV (0.68 on average) were 29% off, and 100% had the right sign. So ωB97M-V missed our pass mark (tenfold, with differences under 50% off and 85% right in sign). No transition metal's rate was checked, nor the slowing at low pressure. These rates aren't in the simulation.", "Zr(CH3O)(MeCp)2(CH3)": {"fastest_at_400_°C": "Zr(CH3O)(MeCp)2(CH3) → Zr(HCHO)(MeCp)2 + CH4", "log10 of the calculated channels' forward rate per second at 200, 300 and 400 °C": {"ωB97M-V": [-4.4, -1.5, 0.6], "PBE0-D3(BJ)": [-2.4, 0.2, 2.0], "r²SCAN-D4": [-1.9, 0.6, 2.4], "ωB97M(2)": [-3.8, -0.9, 1.0]}}, "AlCl3": {"fastest_at_400_°C": "AlCl3 → AlCl2 + Cl", "log10 of a ceiling on the calculated channels' forward rate per second at 200, 300 and 400 °C": {"ωB97M-V": [-40.4, -30.4, -24.0], "PBE0-D3(BJ)": [-38.6, -28.8, -22.6], "r²SCAN-D4": [-38.8, -29.1, -22.9], "ωB97M(2)": [-39.3, -29.6, -23.4], "CCSD(T)": [-39.3, -29.6, -23.4]}, "notes_on_the_results": {"doubts": ["The splitting of Al2Cl6 isn't counted as decomposition. In ωB97M-V, 0.134% of the formula units in 10 Pa are single AlCl3 at 100 °C, and 99.8% at 400 °C. The total lacks their reactions with each other, and the oligomers' own channels."]}}, "H2": {"fastest_at_400_°C": "H2 → 2 H", "log10 of a ceiling on the calculated channels' forward rate per second at 200, 300 and 400 °C": {"ωB97M-V": [-39.8, -31.6, -25.8], "PBE0-D3(BJ)": [-38.0, -30.1, -24.5], "r²SCAN-D4": [-39.4, -31.3, -25.6], "ωB97M(2)": [-39.8, -31.6, -25.8], "CCSD(T)": [-40.2, -31.9, -26.1]}}}}, "simulated_growth": {"about": "Simulated every 25 °C. Growth is the metal's atoms a nm² in the last cycle, and counts from 0.15. It's unlimited, as in chemical vapour deposition, if it's over 30 or if a dose of the precursor by itself still deposits over a quarter as much after 200 to 1,900 s of it, on the shared steps, which lack any traps or routes that this cycle's add. That deposit may then still be changing, by tenfold or more. What one reactant deposits otherwise is named at about that share, and etching is a net loss of the metal. Such rates assume an endless supply of gas. Self-limited growth needn't be saturated, since the cycle may clear the residues that stop a reactant by itself. A window is where growth is self-limited, the metal's share of the deposit is within 9 at.% of the film's, the precursor doesn't go on depositing with its residues, and no foreign solid is named. One is named only if it's favoured at the end of every dose (in unlimited growth, of the precursor's), among the elements and the incomplete set of compounds, nearly all binary, that were calculated. The face also has to hold over one atom a nm² of each of its foreign elements, even if only in whole ligands, so a solid may be favoured within a window too. Of several, the one that gains most for each of its atoms is named, though another may be more stable. All four functionals put every checked deposition from a halide, a carbonyl or RuO4 too far uphill, by about half of its enthalpy's mean size, so a lack of growth, or etching, may be false even where they agree.", "doubt": "The precursor's carbon has no sink in the model's main runs, so any that stays shuts the face, and limits the growth by assumption. A lack of deposition by the precursor alone, or a window's upper end, is therefore no sign that it's stable. In the other limit, if its carbon can also become graphite with no barrier, which may be too easy, the precursor alone still stops up to 650 °C in rev-vdW-DF2. Other residues, or fragments that don't reach bare C, can still shut the face, so that is no sign of stability either. In rev-vdW-DF2 at 325 to 400 °C a dose converts or removes nearly all of the main solid in the one layer within reach, so with a deeper reach it might go on.", "rev-vdW-DF2": {"outcomes": {"50 to 275 °C": "no growth of ZrAl3, with solid ZrC favoured", "300 °C": "etching, with solid ZrC favoured", "325 to 350 °C": "etching, with solid ZrC favoured; a dose converts or removes nearly all of the main solid within reach, so the amounts may depend on that assumed depth", "375 to 450 °C": "etching, with solid C favoured; a dose converts or removes nearly all of the main solid within reach, so the amounts may depend on that assumed depth", "475 to 600 °C": "etching, with solid ZrC favoured; a dose converts or removes nearly all of the main solid within reach, so the amounts may depend on that assumed depth", "625 to 650 °C": "etching; a dose converts or removes nearly all of the main solid within reach, so the amounts may depend on that assumed depth"}, "°C": [100, 150, 200, 250, 300, 350, 400], "Zr in a cycle": [0, 0, 0, -0.018, -0.3, -3.7, -3.8], "Al in a cycle": [-0.006, -0.019, -0.028, -0.053, -0.91, -11, -11], "Zr from the precursor alone, with no sink for its carbon": [0, 0, 0, 0, 0, 0, 0], "Zr from the precursor alone, if its residues can form solids, and its carbon graphite, with no barrier": [0, 0, 0, 0, 0, 0, 0], "still_changing_in_the_last_cycle": "150 to 175 °C", "where_the_film_loses_almost_only_Al,_which_can't_last": "100 to 125 and 200 to 225 °C", "C left in broken ligands by its first dose": [0.99, 6.4, 12, 13, 14, 14, 14], "at_275_°C_where_the_cycles_give_no_growth": {"left_on_each_nm2": {"Cl*": 2.6, "O*": 1.4, "Zr(cyclo[C(CH2)CHCHCHCH])*": 1.4, "cyclo[C(CH)CCCHCH]*": 0.99}}}, "r²SCAN+rVV10": {"outcomes": {"50 to 75 °C": "no growth of ZrAl3, with solid Al2O3 favoured", "100 to 400 °C": "no growth of ZrAl3, with solid ZrC favoured", "425 to 475 °C": "etching, with solid ZrC favoured", "500 to 650 °C": "etching, with solid ZrC favoured; a dose converts or removes nearly all of the main solid within reach, so the amounts may depend on that assumed depth"}, "°C": [100, 150, 200, 250, 300, 350, 400], "Zr in a cycle": [0, 0, 0, 0, 0, -0.0081, -0.07], "Al in a cycle": [0, -0.0057, -0.022, -0.022, -0.017, -0.023, -0.21], "Zr from the precursor alone, with no sink for its carbon": [0, 0, 0, 0, 0, 0, 0], "Zr from the precursor alone, if its residues can form solids, and its carbon graphite, with no barrier": [0, 0, 0, 0, 0, 0, 0], "still_changing_in_the_last_cycle": "200 to 250 and 350 °C", "where_the_film_loses_almost_only_Al,_which_can't_last": "150 to 175 and 275 to 325 °C", "C left in broken ligands by its first dose": [0.73, 2.3, 9.3, 11, 15, 14, 14], "at_400_°C_where_the_cycles_give_no_growth": {"left_on_each_nm2": {"O*": 2.5, "Zr(cyclo[C(CH2)CHCHCHCH])*": 2.5, "Cl*": 1.7, "Al*": 0.091}}}, "optB88-vdW": {"outcomes": {"50 to 250 °C": "no growth of ZrAl3, with solid ZrC favoured", "275 °C": "etching, with solid ZrC favoured", "300 to 400 °C": "etching, with solid ZrC favoured; a dose converts or removes nearly all of the main solid within reach, so the amounts may depend on that assumed depth", "425 to 475 °C": "etching, with solid C favoured; a dose converts or removes nearly all of the main solid within reach, so the amounts may depend on that assumed depth", "500 to 525 °C": "etching, with solid ZrC favoured; a dose converts or removes nearly all of the main solid within reach, so the amounts may depend on that assumed depth", "550 to 650 °C": "etching; a dose converts or removes nearly all of the main solid within reach, so the amounts may depend on that assumed depth"}, "°C": [100, 150, 200, 250, 300, 350, 400], "Zr in a cycle": [0, -0.017, -0.055, -0.063, -1.2, -3.8, -3.8], "Al in a cycle": [-0.012, -0.052, -0.17, -0.19, -3.5, -11, -11], "Zr from the precursor alone, with no sink for its carbon": [0, 0, 0, 0, 0, 0, 0], "Zr from the precursor alone, if its residues can form solids, and its carbon graphite, with no barrier": [0, 0, 0, 0, 0, 0, 0], "where_the_film_loses_almost_only_Al,_which_can't_last": "75 to 125 °C", "C left in broken ligands by its first dose": [0.38, 2.5, 9.0, 12, 15, 15, 14], "at_250_°C_where_the_cycles_give_no_growth": {"left_on_each_nm2": {"Cl*": 2.5, "O*": 1.4, "Zr(cyclo[C(CH2)CHCHCHCH])*": 1.3, "cyclo[C(CH)CCCHCH]*": 0.83}}}, "RPBE": {"outcomes": {"50 to 225 °C": "no growth of ZrAl3", "250 to 275 °C": "etching", "300 to 650 °C": "etching; a dose converts or removes nearly all of the main solid within reach, so the amounts may depend on that assumed depth"}, "°C": [100, 150, 200, 250, 300, 350, 400], "Zr in a cycle": [0, 0, -0.0084, -0.3, -3.8, -3.8, -3.8], "Al in a cycle": [0, -0.0071, -0.029, -0.9, -11, -11, -11], "Zr from the precursor alone, with no sink for its carbon": [0, 0, 0, 0, 0, 0, 0], "Zr from the precursor alone, if its residues can form solids, and its carbon graphite, with no barrier": [0, 0, 0, 0, 0, 0, 0], "still_changing_in_the_last_cycle": "200 °C", "where_the_film_loses_almost_only_Al,_which_can't_last": "125 to 175 °C", "C left in broken ligands by its first dose": [0, 0, 0, 0, 0, 0, 0], "at_225_°C_where_the_cycles_give_no_growth": {"left_on_each_nm2": {"Cl*": 1.2}}}, "rev-vdW-DF2, if every adsorbate crowds every other": {"50 °C": "no growth of ZrAl3, with solid ZrCl2 favoured", "75 to 275 °C": "no growth of ZrAl3, with solid ZrC favoured", "300 to 350 °C": "etching, with solid ZrC favoured", "375 to 575 °C": "etching, with solid ZrC favoured; a dose converts or removes nearly all of the main solid within reach, so the amounts may depend on that assumed depth", "600 °C": "etching, with solid ZrC favoured; a dose converts or removes nearly all of the main solid within reach, so the amounts may depend on that assumed depth; the precursor by itself deposits more if its residues can form ZrC", "625 to 650 °C": "etching; a dose converts or removes nearly all of the main solid within reach, so the amounts may depend on that assumed depth; the precursor by itself deposits more if its residues can form ZrC"}, "rev-vdW-DF2, if a metal atom can join or leave the film with one halogen, as at a kink": {"50 to 225 °C": "no growth of ZrAl3, with solid ZrC favoured", "250 to 275 °C": "etching, with solid ZrC favoured", "300 to 600 °C": "etching, with solid C favoured; a dose converts or removes nearly all of the main solid within reach, so the amounts may depend on that assumed depth", "625 to 650 °C": "etching; a dose converts or removes nearly all of the main solid within reach, so the amounts may depend on that assumed depth"}}, "one_simulated_cycle": {"about": "Cycle 100 of rev-vdW-DF2's simulation at 400 °C, on each nm². Only the largest amounts are given.", "doses": [{"dose": "Zr(CH3O)(MeCp)2(CH3)", "gases_given_off_less_taken_up": {"AlCl3(g)": 0.96, "AlCl(g)": 0.44, "ZrCl4(g)": 0.21}, "left_after_its_purge": {"O*": 2.5, "Zr(cyclo[C(CH2)CHCHCHCH])*": 2.5, "Cl*": 1.3, "Al*": 0.077}, "change_in_solids": {"ZrAl3(s)": -1.0, "ZrAl2(s)": 0.72, "Zr2Al3(s)": 0.043}}, {"dose": "AlCl3", "gases_given_off_less_taken_up": {"AlCl(g)": 24, "AlCl3(g)": -14, "ZrCl4(g)": 3.5, "[AlCl3]2(g)": -0.16}, "left_after_its_purge": {"Cl*": 6.4, "O*": 2.5, "Zr(cyclo[C(CH2)CHCHCHCH])*": 2.5}, "change_in_solids": {"ZrAl3(s)": -2.7, "ZrAl2(s)": -0.72, "Zr2Al3(s)": -0.043}}, {"dose": "H2", "gases_given_off_less_taken_up": {"HCl(g)": 0.95, "H2(g)": -0.48}, "left_after_its_purge": {"Cl*": 5.4, "O*": 2.5, "Zr(cyclo[C(CH2)CHCHCHCH])*": 2.5}, "change_in_solids": {}}]}, "simulated_window_up_to_400_°C": {"rev-vdW-DF2": "none", "r²SCAN+rVV10": "none", "optB88-vdW": "none", "RPBE": "none", "agreement": "No functional has one.", "rev-vdW-DF2, if every adsorbate crowds every other": "none", "rev-vdW-DF2, if a metal atom can join or leave the film with one halogen, as at a kink": "none"}}